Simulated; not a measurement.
{"material": "amorphous SiO₂/largely crystalline HfO₂ with an oxide layer of 50% Dy and 50% Sn", "family": "dipole layers between amorphous silica and largely crystalline hafnia", "design": {"dopant": "Sn", "codopant": "Dy", "share": 50}, "added_cations_1e14_per_cm2": {"Dy": 3.63, "Sn": 3.63}, "method": "Learned potentials made this structure. NEP89 quenched the two films, and PET-MAD relaxed them, and then, with every mass set to 25 u, melted the middle of the stack at 5000 K, held it at 3200 K for 4.5 ps, cooled it to 1400 K in 9 ps and then to 100 K, and relaxed it. r²SCAN in our DFT code at 500 eV (PAW, Γ point, dipole correction) then relaxed it for up to 12 steps, towards 0.12 eV/Å. Atoms tagged 0 stayed where the potentials put them, and those tagged 2 moved as one body. The undoped stacks' and crystalline oxides' values were calculated beforehand in our DFT code, with the same PAW files. A threshold shift is the vacuum step of a blank, which is the same stack with a layer of HfO₂, less this stack's. The learned potential is poor for open 4f shells, so it melted Y in place of Dy, and only the DFT relaxation tells the two apart. There Dy is trivalent, with its 4f electrons held in the core, so their levels are left out of the gap.", "check_against_measurements": "This method missed its check: for six elements, differences between mean shifts were 0.32 V off, where 0.25 was allowed and predicting no change gives 0.44. That supports a large change's direction, and not its size. The other quantities are unchecked. Measured with Dy alone, in other stacks: about −0.25 V from a 1 nm cap, of which an unknown share reached the interface (Van Elshocht et al., Journal of Vacuum Science and Technology B 27, 209, 2009). No measured shift was compared for Sn.", "limits": "There is no silicon channel, gate metal or fixed charge, and the layer was put at the interface by hand. The potentials have no explicit long-range electrostatics. PET-MAD's energies favour large dipoles more than r²SCAN's do, so it probably exaggerates differences between layers. The slab's free faces can set its gap. The melt's height is fixed by an assumed volume for each oxide, which the added thickness mostly repeats.", "note": "This is one small glass. Its step scatters from glass to glass by 0.6 to 1.2 V, depending on the layer, so only the mean of many is a prediction. A state's shares are as our DFT code divides it among the atoms, and another division would give other shares.", "caution": "Some of these results are doubtful; see the notes after them.", "zero_of_the_shifts": "The blank only adds HfO₂ to HfO₂, which should shift nothing, yet its vacuum step lies 0.26 ± 0.05 V from that of the stack with no layer, for an unknown cause. So the zero of these shifts is unsure by about that much, and those from the blank were mostly more negative than the measured ones. This layer's mean shift is negative from the blank and positive from the stack with no layer, so the calculation doesn't show which way it moves a threshold.", "threshold_shift_of_all_cells_V": {"mean": -0.231, "standard_error": 0.069, "cells": 121, "mean_from_the_stack_with_no_layer": 0.03}, "r2SCAN": {"vacuum_step_hafnia_less_silica_eV": -0.903, "slab_gap_eV": 1.861, "highest_filled_state_shares": {"O": 0.94, "Si": 0.0, "Hf": 0.03, "Dy": 0.02, "Sn": 0.0}, "lowest_empty_state_shares": {"O": 0.57, "Si": 0.03, "Hf": 0.0, "Dy": 0.02, "Sn": 0.37}, "threshold_shift_V": -0.096, "largest_force_left_eV_per_angstrom": 1.592, "dopants": {"Dy": {"effective_coordination_number": 4.59, "oxygen_bond_angstrom": 2.266, "share_of_its_oxygens_on_Si": 0.55, "share_of_its_oxygens_on_Hf": 0.35}, "Sn": {"effective_coordination_number": 5.0, "oxygen_bond_angstrom": 2.043, "share_of_its_oxygens_on_Si": 0.35, "share_of_its_oxygens_on_Hf": 0.53}}, "Si_O_Si_bridges": 41, "oxygens_on_one_Si": 14, "O_O_bonds": 0}, "structure_from_the_learned_potentials": {"cell_angstrom": [10.5, 10.5, 30.0], "elements": "O O Si Si Si Si O Si O O O Si O O O O O O O O Si Si Si Si O O O O O O O Si O O O O O O Si O Si O O O Si Si Si Si O O Si Si Si O O O Si O O O O O O Si Si Si O O O O O O Hf O O O Hf O Hf O O Hf Hf O Hf O O O O Hf O Hf Hf O O O O O O O O O O O O O O O O Hf O O Hf Hf O Hf O O O O Hf Hf Hf O Hf Hf Hf Hf O O O O O O Hf O O O O Hf Hf O O Hf O O O O O O O O O O O Dy Sn Dy Dy Dy O O Sn O Sn Sn", "tags": "0100001111100111010100100100001000100110110110111110111110110001001100001121112222212221222111221122212121111112122221121212122112112221121121211111111111111111111111", "positions_angstrom": [[1.488, 1.186, 7.269], [3.61, 1.477, 10.286], [5.208, 3.607, 6.613], [2.001, 6.512, 8.834], [0.108, 1.765, 7.964], [2.524, 10.424, 7.043], [3.027, 5.574, 12.397], [0.738, 0.565, 17.169], [3.788, 0.814, 13.026], [8.196, 8.345, 13.335], [5.843, 1.915, 11.76], [10.142, 4.735, 8.263], [2.964, 9.984, 8.562], [8.76, 7.691, 10.832], [4.742, 10.008, 10.814], [5.658, 9.187, 13.275], [0.076, 7.246, 5.47], [9.1, 5.85, 12.781], [6.92, 10.474, 6.482], [4.936, 6.842, 14.191], [5.449, 0.636, 6.816], [6.545, 5.991, 6.755], [7.045, 2.969, 11.518], [3.738, 6.014, 6.478], [5.057, 3.62, 8.23], [6.636, 3.952, 10.306], [7.717, 6.801, 5.999], [5.443, 2.107, 6.136], [2.614, 6.814, 5.645], [1.752, 9.341, 6.111], [2.442, 7.04, 10.279], [5.653, 4.68, 9.293], [9.348, 0.839, 7.454], [1.266, 7.563, 7.838], [7.54, 9.908, 11.349], [9.539, 5.99, 7.443], [3.376, 6.123, 8.063], [4.762, 7.366, 11.604], [8.489, 4.645, 13.733], [9.103, 8.836, 6.584], [7.257, 9.642, 12.945], [0.127, 1.899, 9.566], [10.342, 3.314, 7.483], [9.564, 3.458, 13.995], [9.79, 2.962, 10.496], [9.23, 7.217, 6.399], [4.491, 1.0, 11.635], [4.552, 8.006, 13.106], [4.444, 5.227, 10.204], [9.328, 4.253, 9.586], [0.328, 2.741, 13.227], [4.172, 0.146, 9.441], [3.66, 6.299, 11.108], [0.251, 3.381, 11.701], [0.246, 7.92, 12.724], [10.109, 9.839, 10.521], [9.211, 7.425, 12.408], [7.96, 9.428, 8.679], [7.266, 0.404, 13.912], [2.644, 7.25, 16.24], [6.523, 4.466, 6.187], [3.907, 4.44, 6.05], [3.986, 0.092, 6.296], [8.62, 9.264, 10.274], [1.427, 7.761, 6.221], [8.323, 10.082, 7.252], [9.172, 2.84, 20.808], [0.395, 1.134, 13.083], [5.176, 6.732, 6.288], [1.083, 5.178, 8.874], [6.45, 5.825, 8.405], [5.37, 0.556, 8.435], [7.454, 1.622, 20.378], [3.82, 5.825, 18.865], [7.524, 4.262, 22.708], [1.594, 9.65, 17.028], [5.582, 9.664, 18.548], [9.056, 8.155, 20.426], [7.525, 8.043, 24.087], [0.53, 6.796, 22.506], [4.025, 4.268, 22.718], [5.775, 5.378, 22.991], [4.023, 8.046, 24.093], [7.128, 8.221, 18.526], [5.775, 0.134, 23.0], [0.525, 4.267, 22.717], [9.274, 1.497, 24.48], [9.356, 0.371, 20.662], [2.274, 1.502, 24.487], [4.024, 2.798, 24.111], [5.775, 1.499, 24.478], [0.477, 7.226, 20.419], [7.359, 7.116, 20.319], [0.855, 6.24, 18.67], [2.275, 9.194, 24.524], [2.275, 3.946, 24.53], [2.361, 4.326, 17.172], [0.208, 6.74, 15.481], [9.271, 3.942, 24.529], [0.528, 9.521, 22.708], [4.017, 1.549, 22.524], [5.687, 8.178, 20.596], [2.273, 6.752, 24.471], [7.501, 3.171, 18.828], [7.523, 1.544, 22.522], [9.393, 5.675, 20.862], [5.539, 9.784, 16.649], [5.806, 5.596, 20.712], [7.808, 5.725, 18.739], [4.081, 1.831, 20.424], [4.024, 0.523, 18.903], [4.013, 6.797, 22.507], [8.93, 9.47, 18.737], [0.527, 8.044, 24.092], [5.777, 9.19, 24.519], [2.275, 0.14, 23.005], [7.525, 9.517, 22.701], [2.214, 5.674, 20.885], [9.27, 8.05, 17.268], [4.023, 9.521, 22.708], [0.764, 7.637, 17.101], [0.525, 2.797, 24.112], [2.362, 9.75, 19.215], [9.276, 6.747, 24.459], [0.48, 1.833, 20.423], [9.275, 5.378, 22.991], [2.274, 5.384, 22.996], [3.962, 7.157, 20.393], [2.28, 8.241, 20.718], [5.778, 3.944, 24.53], [5.827, 2.912, 20.63], [0.342, 3.521, 19.01], [5.773, 6.75, 24.458], [0.526, 1.549, 22.525], [7.525, 2.795, 24.108], [2.241, 2.919, 20.655], [1.242, 1.011, 18.694], [9.274, 9.187, 24.517], [0.487, 8.831, 19.099], [5.788, 4.348, 19.09], [9.276, 0.134, 23.0], [5.74, 0.443, 20.927], [7.523, 6.791, 22.504], [2.218, 4.408, 19.24], [9.677, 0.297, 17.405], [4.054, 3.335, 18.96], [7.313, 3.885, 12.832], [3.874, 8.456, 18.752], [3.376, 4.916, 15.012], [4.322, 2.265, 15.573], [2.244, 0.402, 20.917], [2.988, 8.454, 13.269], [7.32, 0.291, 18.861], [7.876, 5.282, 15.063], [5.714, 5.418, 17.153], [1.093, 9.893, 12.129], [9.086, 4.3, 19.429], [1.819, 6.652, 14.09], [5.272, 0.492, 14.845], [7.617, 6.689, 16.654], [8.433, 2.268, 11.057], [1.633, 3.412, 13.914], [2.543, 3.008, 15.62], [1.165, 1.657, 16.093], [4.778, 4.832, 13.543], [3.812, 5.803, 16.785]]}, "structure_after_r2SCAN": {"cell_angstrom": [10.5, 10.5, 30.0], "elements": "O O Si Si Si Si O Si O O O Si O O O O O O O O Si Si Si Si O O O O O O O Si O O O O O O Si O Si O O O Si Si Si Si O O Si Si Si O O O Si O O O O O O Si Si Si O O O O O O Hf O O O Hf O Hf O O Hf Hf O Hf O O O O Hf O Hf Hf O O O O O O O O O O O O O O O O Hf O O Hf Hf O Hf O O O O Hf Hf Hf O Hf Hf Hf Hf O O O O O O Hf O O O O Hf Hf O O Hf O O O O O O O O O O O Dy Sn Dy Dy Dy O O Sn O Sn Sn", "tags": "0100001111100111010100100100001000100110110110111110111110110001001100001121112222212221222111221122212121111112122221121212122112112221121121211111111111111111111111", "positions_angstrom": [[1.488, 1.186, 7.269], [3.535, 1.504, 10.203], [5.208, 3.607, 6.613], [2.001, 6.512, 8.834], [0.108, 1.765, 7.964], [2.524, 10.424, 7.043], [3.533, 5.388, 12.516], [0.348, 0.93, 16.75], [3.448, 0.841, 12.946], [7.941, 8.44, 13.328], [5.625, 1.899, 11.836], [10.142, 4.735, 8.263], [2.964, 9.984, 8.562], [8.586, 7.791, 10.818], [4.628, 10.034, 10.855], [5.462, 9.396, 13.25], [0.076, 7.246, 5.47], [8.689, 5.968, 12.722], [6.92, 10.474, 6.482], [5.148, 7.06, 14.228], [5.449, 0.636, 6.816], [6.545, 5.991, 6.755], [6.826, 2.919, 11.488], [3.738, 6.014, 6.478], [5.057, 3.62, 8.23], [6.627, 3.815, 10.192], [7.717, 6.801, 5.999], [5.443, 2.107, 6.136], [2.614, 6.814, 5.645], [1.752, 9.341, 6.111], [2.472, 6.855, 10.37], [5.653, 4.68, 9.293], [9.348, 0.839, 7.454], [1.266, 7.563, 7.838], [7.389, 10.011, 11.311], [9.539, 5.99, 7.443], [3.376, 6.123, 8.063], [4.831, 7.42, 11.614], [8.026, 4.772, 13.596], [9.103, 8.836, 6.584], [7.072, 9.779, 12.897], [-0.001, 1.928, 9.587], [10.342, 3.314, 7.483], [9.089, 3.602, 13.884], [9.631, 3.0, 10.478], [9.23, 7.217, 6.399], [4.255, 1.02, 11.602], [4.495, 8.073, 13.083], [4.506, 5.241, 10.192], [9.223, 4.262, 9.526], [0.012, 3.018, 13.212], [4.172, 0.146, 9.441], [3.8, 6.251, 11.178], [0.038, 3.583, 11.67], [0.01, 8.019, 12.704], [9.969, 9.962, 10.633], [8.975, 7.55, 12.392], [7.96, 9.428, 8.679], [7.161, 0.546, 13.854], [2.117, 7.663, 15.854], [6.523, 4.466, 6.187], [3.907, 4.44, 6.05], [3.986, 0.092, 6.296], [8.507, 9.358, 10.276], [1.427, 7.761, 6.221], [8.323, 10.082, 7.252], [8.634, 3.188, 20.379], [0.213, 1.42, 13.139], [5.176, 6.732, 6.288], [1.083, 5.178, 8.874], [6.45, 5.825, 8.405], [5.37, 0.556, 8.435], [6.933, 1.978, 19.96], [3.352, 6.068, 18.626], [6.989, 4.556, 22.279], [1.098, 9.973, 16.581], [5.106, 9.986, 18.413], [8.552, 8.522, 19.97], [6.99, 8.337, 23.658], [-0.006, 7.09, 22.076], [3.489, 4.562, 22.288], [5.24, 5.672, 22.562], [3.487, 8.34, 23.664], [6.667, 8.561, 18.092], [5.24, 0.428, 22.57], [-0.011, 4.561, 22.288], [8.739, 1.791, 24.05], [8.864, 0.706, 20.171], [1.738, 1.796, 24.058], [3.489, 3.092, 23.682], [5.239, 1.793, 24.048], [-0.049, 7.556, 20.013], [6.91, 7.419, 19.895], [0.316, 6.564, 18.259], [1.739, 9.488, 24.095], [1.739, 4.24, 24.101], [1.876, 4.773, 16.845], [-0.221, 6.686, 15.211], [8.736, 4.236, 24.1], [-0.008, 9.815, 22.278], [3.482, 1.843, 22.095], [5.204, 8.53, 20.103], [1.738, 7.046, 24.041], [6.946, 3.527, 18.415], [6.988, 1.838, 22.093], [8.822, 6.017, 20.412], [5.125, 10.171, 16.418], [5.338, 5.93, 20.31], [7.35, 6.107, 18.241], [3.511, 2.108, 19.997], [3.482, 0.799, 18.463], [3.477, 7.091, 22.078], [8.468, 9.864, 18.242], [-0.009, 8.338, 23.663], [5.241, 9.484, 24.09], [1.739, 0.434, 22.576], [6.989, 9.811, 22.272], [1.626, 6.002, 20.467], [8.743, 8.452, 16.698], [3.487, 9.815, 22.278], [0.209, 7.914, 16.681], [-0.011, 3.091, 23.682], [1.847, 10.033, 18.774], [8.74, 7.041, 24.03], [-0.064, 2.141, 20.013], [8.739, 5.672, 22.562], [1.739, 5.678, 22.567], [3.461, 7.505, 20.04], [1.757, 8.565, 20.279], [5.242, 4.238, 24.101], [5.268, 3.218, 20.236], [-0.194, 3.826, 18.579], [5.237, 7.044, 24.028], [-0.009, 1.843, 22.095], [6.989, 3.089, 23.678], [1.711, 3.226, 20.258], [0.756, 1.319, 18.307], [8.738, 9.481, 24.088], [-0.031, 9.122, 18.623], [5.214, 4.636, 18.738], [8.741, 0.428, 22.571], [5.206, 0.712, 20.41], [6.987, 7.085, 22.074], [1.667, 4.702, 18.886], [9.264, 0.696, 16.904], [3.517, 3.581, 18.492], [6.756, 4.039, 12.739], [3.369, 8.693, 18.286], [3.125, 5.416, 14.922], [4.311, 3.065, 14.769], [1.736, 0.698, 20.48], [2.898, 8.317, 13.155], [6.864, 0.649, 18.438], [7.055, 5.359, 14.769], [5.172, 5.812, 16.809], [0.876, 10.09, 12.245], [8.555, 4.635, 18.973], [1.459, 6.605, 13.878], [5.155, 0.819, 14.654], [6.896, 7.269, 16.269], [8.317, 2.331, 11.224], [1.163, 3.984, 13.896], [2.361, 3.471, 15.406], [1.071, 2.028, 15.806], [4.954, 4.976, 14.098], [3.286, 6.388, 16.648]]}, "notes_on_the_results": {"known_limit": "Where our DFT code holds a lanthanide's 4f shell in the core, it uses pslibrary's PAW files with an added f projector. That projector was set by agreement with VASP, so a repeat in VASP isn't wholly independent. "}, "run_times": ["melt and quench of 2 cells with the learned potential PET-MAD, 64 runs (166 atoms): 2,540 to 7,335 s each on 4 vCPUs (AMD EPYC, Intel Xeon).", "r²SCAN relaxation in our DFT code, 127 runs (166 atoms): 110 to 2,167 s each on 16 vCPUs (AMD EPYC, Intel Xeon).", "HSE06 single point in our DFT code, 3 runs (166 atoms): 571 to 743 s each on 16 vCPUs (AMD EPYC)."]}